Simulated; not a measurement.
{"formula": "Rb2SrMnI6", "space_group": "R-3", "property": "refractive index and optical absorption", "method": {"name": "r²SCAN+U+rVV10 by independent particles, moved to HSE06's gap, without excitons, local fields, phonons or spin–orbit coupling", "program": "dft", "known_error": "We have no test on magnets, and in our tests on 54 other crystals with direct gaps over 1.2 eV, it missed the refractive index measured below the gap by 3% on average."}, "notes": ["In a magnet one shift for all transitions is crude, and those within an ion's own shell, which colour many such crystals, are missing. If p, d or f levels of I form a band edge, spin–orbit coupling mixes them, which can brighten a weak or forbidden transition, though not one that parity forbids.", "Spin–orbit coupling, which is left out, narrows the band gap by an estimated 0.18 eV, and may move the onsets by as much.", "The onsets share the error of HSE06's gap. We have no test on such salts of divalent manganese, and in our tests on ten ionic halides without moments, to which it gave 4 to 6 eV, HSE06 was 1.1 to 2.6 eV narrower than the measured band gap.", "The remaining notes are on the crystal's structure and ground state.", "In our tests on five chlorides and bromides, the gap in r²SCAN with a U was up to 1.5 eV too narrow.", "With spin–orbit coupling a gap in r²SCAN+U+rVV10 is usually too narrow, so it needn't be nearer the real one than the gap without.", "r²SCAN+U+rVV10 can choose the wrong magnetic order, or give one to a crystal that really has none."], "caution": "The crystal's structure or ground state is in some doubt; see the notes after the results.", "structure": {"cell": {"a": 8.592, "c": 20.07}, "sites": [["Rb", "6c", 0, 0, 0.2634], ["Sr", "3a", 0, 0, 0], ["Mn", "3b", 0, 0, 0.5], ["I", "18f", 0.0232, 0.4316, 0.2483]], "relaxed_in": "r²SCAN+U+rVV10 (U = 1.7 eV on Mn)", "starting_structure": "a calculated one from the Alexandria database"}, "values": {"refractive_index_at_long_wavelengths": 1.89, "electronic_permittivity": 3.57, "refractive_index_at_589_nm": 1.95, "refractive_index_at_589_nm_by_polarisation": {"across c": 1.95, "along c": 1.94}, "birefringence_at_long_wavelengths": 0.013, "birefringence_at_589_nm": 0.013, "abbe_number": 22, "onset_of_direct_absorption_at_1_per_μm_eV": 4.45, "onset_above_band_gap_eV": 0.1, "onset_of_direct_absorption_at_10_per_μm_eV": 4.65, "direct_absorption_at_589_nm_per_μm": 0, "efficiency_of_an_ideal_solar_cell_0.5_μm_thick_by_direct_absorption_percent": 0.0}, "ground_state": {"method": "r²SCAN+U+rVV10", "program": "dft", "energy_above_hull_meV_per_atom": 43, "magnetic_order": "antiferromagnetic"}, "notes_on_the_results": {"notes": ["Every transition is moved up by 0.60 eV, which makes the least direct gap 4.39 eV, as in HSE06. The band gap in HSE06 is 4.35 eV, and without phonons nothing is absorbed between the two.", "The transition across r²SCAN+U+rVV10's least direct gap is forbidden or nearly so: its Kane energy 2|p|²/m is under 0.01 eV. The first transition at that point whose mean Kane energy is 1 eV or more lies 0.21 eV higher.", "The polarisations' onsets lie close together: their spread, from where one reaches 1 per μm to where all do, is 0.05 eV.", "Up to 11 eV, the mean ε₂, smoothed by 0.1 eV, has peaks of 2.6 at 5.0 eV and 6.7 at 6.8 eV.", "The remaining notes are on the crystal's structure and ground state.", "The spins lie 8.3 Å or more apart and hardly couple, so they would be paramagnetic at all but the lowest temperatures.", "The ground state's band edges weren't searched for again with spin–orbit coupling, so its gap with that may be too wide."]}, "run_times": {"this_property": ["HSE06 single point with band energies (20 atoms, 16 k-points, bands at 3 k-points, spin-polarised): 3.1 min on 32 vCPUs (Intel Xeon).", "r²SCAN+U+rVV10 single point with independent-particle optics (20 atoms, 49 k-points, 306 bands, k·p interpolation between the k-points, spin-polarised): 99 s on 16 vCPUs (Intel Xeon).", "r²SCAN+U+rVV10 single point with independent-particle optics (20 atoms, 49 k-points, 1 k-point for the optics, 83 empty bands, spin-polarised): 64 s on 16 vCPUs (Intel Xeon).", "Together these used 2.4 vCPU-hours."]}}